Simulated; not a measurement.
{"property": "adsorption energy", "adsorbate": "GeH4", "adsorbate_name": "germane", "adsorbate_formula": "H4Ge", "surface": "bare Ru(0001)", "series": ["Adsorption of the hydrides of Ge, As, Se and Br on bare Ru(0001), changing the element", "Adsorption of the compounds MH4 on bare Ru(0001), changing the central atom M", "Adsorption of GeH4 on the close-packed faces of bare metals, changing the metal", "Adsorption of GeH4 on the metals, nitrides and oxides that meet in selective deposition, changing the surface", "Adsorption of GeH4 on Ru(0001), changing how the surface is ended"], "definition": "The energy of the slab with one adsorbate, less those of the relaxed clean slab and the free adsorbate, so that a negative one means binding. It has no zero-point, thermal or spin–orbit term.", "method": "Plane-wave PAW DFT, with a dipole correction and Gaussian smearing of 0.2 eV, extrapolated to none. r²SCAN+rVV10 relaxed the slabs at a cutoff of 570 eV with a shifted 2×2 mesh, and their energies are single points with a shifted 3×3 mesh. rev-vdW-DF2, vdW-DF2 and RPBE each relaxed the lowest structure and its references again, with no search of its own (so a looser form may be lower in it) and with the slab scaled to its own lattice, at 510 eV (570 for vdW-DF2). The free adsorbate is in a box, at Γ with 0.01 eV of smearing. The DFT code's cutoffs are the middle of a smooth edge, and its single points have its search for lower electronic states. The slab's runs have no spin.", "slab": "The slab was cut from the bulk crystal, with 4 atomic layers. The lowest 2 are held at the bulk's places. Its cell has 64 Ru, and one adsorbate on one side, which is 0.99 per nm².", "search": "The learned potential PET-MAD with D3 and another learned potential proposed poses from 208 starts and 48 further moves. DFT took a few steps in 7 trials, and went on to relax 2. The search was for the whole molecule, and didn't look for its reactions, whose products may lie much lower. Starts were put in contact, so a barrier may lie between the gas and a structure here.", "known_errors": "Against 21 measured energies of atoms, CH₃, CO and NO on late transition metals, most at a higher coverage than ours, r²SCAN+rVV10 failed our check. It missed them by 0.55 eV on average (23% of their mean), always binding too strongly, and changes between like cases by 0.14 eV (38%). The other methods' errors in the energies were 20% in rev-vdW-DF2, 8% in vdW-DF2 and 8% in RPBE. For CO and NO alone r²SCAN+rVV10's error was 51%, and it put CO on another site on 4 of 5 metals where it is measured on top. None of those adsorbates had Ge. Against the RPA on its own structures, on Cu, Ru, Mo and TiN, r²SCAN+rVV10 bound molecules more strongly by 0.42 eV on average (44%, in 38 cases), and atoms and radicals by 0.45 eV (12%, in 17). rev-vdW-DF2 did so by 21% and 13%. In 70 random cases, two searches that were at least as thorough as this one differed by over 0.05 eV in five (by up to 1.2 eV, or about 50%), and in a sixth only one of them found a minimum with the molecule whole. So a lower structure is missed in a few per cent or more. In 25 cases, 1.3 to 2 times the area moved the energy by 0.02 eV on average (1%), and 0.19 at most. On ten metallic faces two more held layers moved CO's and O's energies by 0.06 eV on average (2%), and by 0.13 at most.", "outcome": "No start stayed whole when DFT relaxed it, even one that began with no bond to the surface, so there is no value for the whole adsorbate. The rest is for the lowest product of those starts or of the same at other sites, which needn't be the lowest that there is.", "energy_of_that_product_eV": {"r²SCAN+rVV10": -4.09, "rev-vdW-DF2": -3.77, "vdW-DF2": -2.43, "RPBE": -2.96}, "agreement": "The 4 functionals agree on the sign. They span 1.66 eV, or 41% of r²SCAN+rVV10's value.", "in_r²SCAN+rVV10": {"geometry": {"about": "A bond here is a distance within 0.4 Å of the sum of two covalent radii, or 0.3 Å with H.", "binding": "It is split into GeH (bonded to the surface's Ru) and 3 × H (bonded to the surface's Ru). Within the adsorbate 3 Ge–H bonds opened.", "bonds_to_the_surface": {"adsorbate Ge (which had bonds to 4 H) to surface Ru": {"ang": [2.43, 2.43, 2.43], "bond_index_ICOBI": [0.61, 0.61, 0.61]}, "adsorbate H (which had bonds to 1 Ge) to surface Ru": {"ang": [1.8, 1.8, 1.8, 1.94, 1.94, 1.95, 1.95, 1.95, 1.95], "bond_index_ICOBI": [0.29, 0.28, 0.28, 0.2, 0.2, 0.2, 0.2, 0.2, 0.2]}}, "height_of_its_lowest_Ge_over_the_outermost_Ru_ang": 1.87, "its_most_changed_bonds_free_and_adsorbed_ang": {"Ge–H": [[1.52, 1.533]]}, "largest_move_in_the_slab_but_for_H_ang": {"Ru": 0.09}, "shortest_distance_to_its_periodic_images_ang": 5.46}, "rVV10's_term_within_the_whole_eV": -0.37, "bader_charges_e": {"net_on_the_adsorbate's_atoms": -0.59, "at_its_closest_bonds_before_and_after": {"adsorbate Ge (which had bonds to 4 H)": [1.32, 0.48], "adsorbate H (which had bonds to 1 Ge)": [-0.33, -0.27], "surface Ru": [-0.06, -0.04]}}, "dipole_of_the_free_adsorbate_debye": 0.0, "work_function_clean_and_covered_eV": [5.15, 4.91], "d_band_centre_of_the_clean_site_from_the_fermi_level_eV": {"Ru": -1.59}, "structure": {"about": "In Å, from the slab's nearest atom, with z along the outward normal.", "cell_ang": [[10.788, 0.0, 0.0], [-5.394, 9.343, 0.0], [0.0, 0.0, 23.0]], "adsorbate": ["Ge -1.40 0.81 1.81", "H -1.40 3.89 1.05", "H 1.26 -0.73 1.05", "H -4.07 -0.73 1.05", "H -1.40 0.81 3.35"], "nearest_atoms_of_the_slab": ["Ru 0.00 0.00 0.00", "Ru -1.39 2.42 0.00", "Ru -2.79 -0.01 0.00", "Ru -5.46 0.03 -0.06", "Ru -2.76 4.71 -0.06", "Ru 2.67 0.03 -0.06", "Ru 1.31 -2.33 -0.06", "Ru -4.10 -2.33 -0.06", "Ru -0.03 4.72 -0.06", "Ru -4.12 2.38 -0.07", "Ru 1.33 2.38 -0.07", "Ru -1.40 -2.34 -0.07", "Ru -6.79 -2.31 -0.08", "Ru 1.31 0.81 -2.12", "Ru -0.05 -1.54 -2.12", "Ru -4.09 0.80 -2.12", "Ru -2.74 3.14 -2.12", "Ru -2.74 -1.54 -2.12", "Ru -0.04 3.14 -2.12", "Ru -5.43 -1.53 -2.12", "Ru -1.39 5.47 -2.12", "Ru 2.65 -1.53 -2.12"]}}, "as_the_other_functionals_relaxed_it": {"rev-vdW-DF2": {"lattice_longer_by_percent": 0.5, "bond_from_its_Ge_to_Ru_ang": 2.45}, "vdW-DF2": {"lattice_longer_by_percent": 3.6, "bond_from_its_Ge_to_Ru_ang": 2.51}, "RPBE": {"lattice_longer_by_percent": 1.4, "bond_from_its_Ge_to_Ru_ang": 2.46}}, "orbital_levels_from_the_vacuum_eV": {"about": "An empty level within 1.2 eV of the vacuum is left out.", "r²SCAN+rVV10": {"free_adsorbate": {"highest_filled": -8.66}}}, "runs_below": "They are those on the slab with its adsorbate, and any that ran out of memory. The references' had like inputs, and are left out with their warnings. The first steps were stopped after six on purpose, which the DFT code can call a failure.", "run_times": ["relaxations with a learned potential, and not DFT (69 atoms): 29 s on one shared H100.", "search for poses with the learned potential PET-MAD-S 1.6.0 and D3 (69 atoms): 1,018 s on 16 vCPUs (AMD EPYC).", "r²SCAN+rVV10 first steps from several poses in the DFT code, 2 runs (69 atoms): 310 to 744 s each on 8 vCPUs (AMD EPYC).", "r²SCAN+rVV10 relaxation, 2 runs (69 atoms): 151 to 246 s each on 8 vCPUs (AMD EPYC).", "r²SCAN+rVV10 single point (69 atoms): 1,022 s on 8 vCPUs (AMD EPYC).", "rev-vdW-DF2 relaxation (69 atoms): 78 s on 8 vCPUs (AMD EPYC).", "rev-vdW-DF2 single point (69 atoms): 74 s on 8 vCPUs (AMD EPYC).", "vdW-DF2 relaxation (69 atoms): 187 s on 8 vCPUs (Intel Xeon).", "vdW-DF2 single point (69 atoms): 115 s on 8 vCPUs (AMD EPYC).", "RPBE relaxation (69 atoms): 55 s on 8 vCPUs (AMD EPYC).", "RPBE single point (69 atoms): 57 s on 8 vCPUs (AMD EPYC)."]}